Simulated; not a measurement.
{"formula": "InS", "space_group": "C2/m", "property": "lattice thermal conductivity", "of": {"temperature_K": 600}, "method": {"name": "the phonons' Boltzmann equation with three-phonon, four-phonon and isotope scattering, and wave-like tunnelling between branches, on forces from r²SCAN+rVV10", "program": "The DFT code, phono3py 4.13 and FourPhonon 1.3, with our own scripts for the force constants", "known_error": "In our test of r²SCAN+rVV10 near 300 K on 14 crystals of layers or chains, and none of molecules, it was typically a factor of 1.4 from the measured value, and mostly too high."}, "notes": ["The conductivity is a mean over directions, for the perfect lattice as it is at 0 K, whether or not that survives to this temperature.", "The force constants were fitted to the forces in 192 randomly displaced supercells, with Born charges found by perturbation theory with r²SCAN.", "Across weak bonds the value is the least sure: in three layered crystals, other random supercells moved it by 11 to 24%, and the ratio of the best direction to the worst by up to 37%.", "The strongest bonds set the cubic forces' share, which says little of a loosely held atom.", "The carriers' medians are weighted by the heat that each mode carries, and that of the free path needn't be the product of the other two. These medians follow whichever modes still carry the heat, so more scattering can raise them.", "The carriers' speed along a direction is only its part that way, and the figures that name no direction are of the mean.", "Branches are counted from the lowest at each wavevector.", "The phonons' mesh has 4,046 wavevectors, and a listed mode's share of the heat is that of all its equivalent wavevectors together. The modes nearest Γ also stand for the longer waves that the mesh misses, so their shares, and those of the lowest frequencies, depend on the mesh. The four-phonon rates are sampled at random, so the lifetime and share of a mode that is scattered mostly that way can be far off.", "Tunnelling between branches is in the conductivity, and is left out of the shares of the heat and of the medians.", "Wavevectors q are in the reciprocal axes of the conventional cell.", "The remaining notes are on the crystal's structure and ground state.", "The gap in r²SCAN+rVV10 is typically 20 to 30% too narrow, by our tests."], "caution": "Some of these results are doubtful; see the notes after them.", "values": {"conductivity_W_per_m_K": 2.5, "conductivity_by_axis_W_per_m_K": {"a": 3.8, "b": 2.9, "c": 1.2}, "principal_conductivities_W_per_m_K": [0.92, 2.9, 3.8], "isotopically_pure_conductivity_W_per_m_K": 2.5, "conductivity_in_100_nm_grains_W_per_m_K": 1.9, "conductivity_by_axis_within_one_100_nm_grain_W_per_m_K": {"a": 2.8, "b": 2.2, "c": 0.91}, "frequency_below_which_heat_is_carried_in_100_nm_grains_cm-1": {"50%": 56, "90%": 114}, "percent_of_heat_by_the_lowest_three_branches_in_100_nm_grains": 59, "lattice_thermal_diffusivity_mm2_per_s": 1.5, "isochoric_heat_capacity_MJ_per_m3_K": 1.73, "heat_carriers": {"median_free_path_nm": 16, "median_speed_km_per_s": 2.1, "median_lifetime_ps": 6.6, "percent_of_heat_capacity_that_carries_half_the_heat": 1.5}, "heat_carriers_along_the_best_direction": {"median_speed_km_per_s": 2.1, "median_lifetime_ps": 6.6, "percent_of_heat_capacity_that_carries_half_the_heat": 0.79}, "heat_carriers_along_the_worst_direction": {"median_speed_km_per_s": 1.1, "median_lifetime_ps": 7.1, "percent_of_heat_capacity_that_carries_half_the_heat": 0.68}, "frequency_below_which_heat_is_carried_cm-1": {"50%": 44, "90%": 106}, "percent_of_heat_by_frequency_cm-1": {"0 to 20": 13, "20 to 40": 31, "40 to 60": 19, "60 to 80": 12, "80 to 100": 13, "100 to 120": 6, "120 to 140": 0, "140 to 160": 1, "160 to 180": 2, "over 180": 3}, "percent_of_heat_by_branch": {"1": 16, "2": 23, "3": 29, "4": 13, "5": 13, "6": 3, "7 to 12": 3}, "modes_that_carry_the_most_heat": [{"branch": 3, "at": "q = (1/7, 0, −1/17)", "equivalent_wavevectors": 2, "frequency_cm-1": 24, "speed_km_per_s": 5.1, "lifetime_ps": 61, "percent_of_heat": 2.6}, {"branch": 3, "at": "q = (1/7, 1/17, 0)", "equivalent_wavevectors": 4, "frequency_cm-1": 28, "speed_km_per_s": 4.3, "lifetime_ps": 38, "percent_of_heat": 2.2}, {"branch": 3, "at": "q = (0, 1/17, 0)", "equivalent_wavevectors": 2, "frequency_cm-1": 20, "speed_km_per_s": 4.0, "lifetime_ps": 65, "percent_of_heat": 2.0}, {"branch": 3, "at": "q = (1/7, 1/17, −1/17)", "equivalent_wavevectors": 4, "frequency_cm-1": 31, "speed_km_per_s": 4.3, "lifetime_ps": 30, "percent_of_heat": 1.6}, {"branch": 3, "at": "q = (1/7, 0, 0)", "equivalent_wavevectors": 2, "frequency_cm-1": 22, "speed_km_per_s": 5.0, "lifetime_ps": 42, "percent_of_heat": 1.6}, {"branch": 3, "at": "q = (0, 1/17, 1/17)", "equivalent_wavevectors": 4, "frequency_cm-1": 24, "speed_km_per_s": 3.8, "lifetime_ps": 32, "percent_of_heat": 1.4}, {"branch": 2, "at": "q = (1/7, 1/17, −1/17)", "equivalent_wavevectors": 4, "frequency_cm-1": 17, "speed_km_per_s": 2.4, "lifetime_ps": 68, "percent_of_heat": 1.2}, {"branch": 2, "at": "q = (0, 1/17, 0)", "equivalent_wavevectors": 2, "frequency_cm-1": 11, "speed_km_per_s": 2.3, "lifetime_ps": 120, "percent_of_heat": 1.1}], "heat_capacity_weighted_anharmonic_linewidth_percent_of_frequency": 4.6, "cubic_forces_at_classical_thermal_displacements_percent_of_harmonic": 26, "four_phonon_percent_of_heat_carrying_phonons_scattering": 20, "tunnelling_percent_of_conductivity": 5}, "structure": {"cell": {"a": 11.594, "b": 3.958, "c": 4.374, "beta": 110.69}, "sites": [["In", "4i", 0.1166, 0, 0.4802], ["S", "4i", 0.3429, 0, 0.8473]], "relaxed_in": "r²SCAN+rVV10", "starting_structure": "a calculated one from the Alexandria database"}, "ground_state": {"method": "r²SCAN+rVV10", "program": "dft", "energy_above_hull_meV_per_atom": 11, "magnetic_order": "none"}, "notes_on_the_results": {"notes": ["The direction of the lowest principal value lies 2° from the normal to a and b.", "The conductivity would be 28% higher without four-phonon scattering, and 4% lower in the relaxation-time approximation.", "Our own correction for the longest sound waves, which phono3py's mesh samples poorly, gives 9% of the conductivity.", "The grains' walls are taken to scatter every phonon. The conductivity in grains includes 0.13 W/(m K) of tunnelling, which was calculated again with the walls' scattering added to the modes' widths. The values by axis within one grain include tunnelling.", "Tunnelling isn't calculated again for the mean values without four-phonon scattering and with one isotope of each element, but is held at 0.13 W/(m K).", "By the fitted force constants, the lowest optical mode at Γ is 63 cm⁻¹, moving the atoms mostly along c, with 94% of its kinetic energy on In; and the lowest mode of the waves that double the cell, at the zone-boundary point q = (1, 0, 0), is 40 cm⁻¹, moving the atoms mostly along b, with 85% of its kinetic energy on In and 15% on S. A mode can be low because its atoms are heavy, so these shares needn't show which atom is held most loosely.", "At 600 K its phonons are strongly damped. Heat then also shifts their frequencies, which is left out, and can change the value by a third or more.", "A separate calculation of its harmonic spectrum, by frozen waves, found no imaginary mode at its own wavevectors.", "The remaining notes are on the crystal's structure and ground state.", "The crystal lies 11 meV per atom above another structure of this formula, a measured one (COD 1540925) in space group Pnnm."]}, "run_times": {"this_property": ["Drawing of randomly displaced supercells: 1 s on 4 vCPUs (AMD EPYC).", "r²SCAN+rVV10 single point, 74 runs: from 4 s (32 atoms, 2×2×2 k-mesh) to 26 s (32 atoms, 24 k-points) on 16 vCPUs, summing to 13 min.", "r²SCAN+rVV10 single point, 122 runs: from 8 s (16 atoms, 12 k-points) to 35 s (28 atoms, 10 k-points) on 4 vCPUs (Intel Xeon), summing to 38 min.", "r²SCAN DFPT permittivity and Born charges with their ground state (4 atoms, 147 k-points, further k-points of its own for the field's response): 65 s on 4 vCPUs (Intel Xeon).", "phono3py and FourPhonon, phonon Boltzmann transport with three-phonon scattering and randomly sampled four-phonon processes, after a fit of force constants to given forces (4 atoms, 4,046 three-phonon q-points): 5.9 min on 16 vCPUs (Intel Xeon).", "Together these used 7.7 vCPU-hours."]}}